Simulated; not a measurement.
{"series": "Ions by the loss of H from MH(hmds), in the gas", "what_changes": "the central atom, M", "about": "These values are gathered from the members' own records, and the series may have further members that aren't given here. A pair of members is compared in the methods that have both. The methods disagree on it if two put it in opposite orders, each by more than any stated margin, and it's otherwise too close to tell if one is within that margin. Signs are counted likewise. A percentage is null where the mean size is within the margin. Agreement between methods doesn't show that they're right.", "quantities": [{"quantity": "the threshold at 0 K of dissociative attachment, with the electron on what is lost, in eV", "methods_and_checks": ["A threshold is the least energy that an electron has to bring for the parts at rest, with no barrier or resonance calculated, and a negative one means that the step gives out energy. Single points in PySCF, in a triple-zeta basis with diffuse functions (quadruple zeta for CCSD(T)), on ωB97X-D3(BJ) structures, with a shared spin–orbit shift and, unless the value is vertical, zero-point energy. A member may never have been made. Each ion has the lowest form that any start reached. Other isomers weren't searched for, and may lie lower. Thresholds of attachment aren't checked against measurements."], "members": [{"member": "e⁻ + ZnH(hmds) → Zn(hmds) + H⁻", "ωB97M-V": 2.76, "PBE0-D3(BJ)": 2.77, "r²SCAN-D4": 2.75, "B2GP-PLYP-D3(BJ)": 2.89}, {"member": "e⁻ + SeH(hmds) → Se(hmds) + H⁻", "ωB97M-V": 2.04, "PBE0-D3(BJ)": 2.14, "r²SCAN-D4": 2.05, "B2GP-PLYP-D3(BJ)": 2.2}, {"member": "e⁻ + TeH(hmds) → Te(hmds) + H⁻", "ωB97M-V": 1.79, "PBE0-D3(BJ)": 1.9, "r²SCAN-D4": 1.8, "B2GP-PLYP-D3(BJ)": 1.96}], "agreement": {"margin": 0.05, "all methods": {"on_each_member's_sign": {"agree": 3, "disagree": 0}, "on_each_pair's_order": {"agree": 3, "disagree": 0}}, "PBE0-D3(BJ) against ωB97M-V": {"on_each_member's_sign": {"agree": 3, "disagree": 0}, "on_each_pair's_order": {"agree": 3, "disagree": 0}, "mean_difference": 0.0733, "mean_absolute_difference_as_percent_of_the_mean_size": 3.3, "mean_absolute_difference_in_changes_between_members_as_percent_of_their_mean_size": 10.3}, "r²SCAN-D4 against ωB97M-V": {"on_each_member's_sign": {"agree": 3, "disagree": 0}, "on_each_pair's_order": {"agree": 3, "disagree": 0}, "mean_difference": 0.00333, "mean_absolute_difference_as_percent_of_the_mean_size": 0.5, "mean_absolute_difference_in_changes_between_members_as_percent_of_their_mean_size": 2.1}, "B2GP-PLYP-D3(BJ) against ωB97M-V": {"on_each_member's_sign": {"agree": 3, "disagree": 0}, "on_each_pair's_order": {"agree": 3, "disagree": 0}, "mean_difference": 0.153, "mean_absolute_difference_as_percent_of_the_mean_size": 7.0, "mean_absolute_difference_in_changes_between_members_as_percent_of_their_mean_size": 4.1}}}, {"quantity": "the threshold at 0 K of dissociative ionisation, in eV", "methods_and_checks": ["A threshold is the least energy that an electron has to bring for the parts at rest, with no barrier or resonance calculated, and a negative one means that the step gives out energy. Single points in PySCF, in a triple-zeta basis with diffuse functions (quadruple zeta for CCSD(T)), on ωB97X-D3(BJ) structures, with a shared spin–orbit shift and, unless the value is vertical, zero-point energy. A member may never have been made. Each ion has the lowest form that any start reached. Other isomers weren't searched for, and may lie lower. The check that follows covers only the members that are marked as within it. On 16 measured thresholds of dissociative ionisation (of halomethanes, three hydrides and three carbonyls), ωB97M-V is off by a mean of 0.25 eV (2.1%), which passes the limit of 3% that was set beforehand, as do its trends."], "members": [{"member": "e⁻ + ZnH(hmds) → Zn(hmds)⁺ + H + 2 e⁻", "ωB97M-V": 10.82, "PBE0-D3(BJ)": 10.59, "r²SCAN-D4": 10.71, "B2GP-PLYP-D3(BJ)": 10.74}, {"member": "e⁻ + SeH(hmds) → Se(hmds)⁺ + H + 2 e⁻", "note": "The singlet of Se(hmds)⁺ lies too close to its triplet to be sure of its spin.", "ωB97M-V": 10.22, "PBE0-D3(BJ)": 10.02, "r²SCAN-D4": 9.98, "B2GP-PLYP-D3(BJ)": 10.09}, {"member": "e⁻ + TeH(hmds) → Te(hmds)⁺ + H + 2 e⁻", "ωB97M-V": 9.81, "PBE0-D3(BJ)": 9.6, "r²SCAN-D4": 9.54, "B2GP-PLYP-D3(BJ)": 9.62}], "agreement": {"margin": 0.05, "all methods": {"on_each_member's_sign": {"agree": 3, "disagree": 0}, "on_each_pair's_order": {"agree": 3, "disagree": 0}}, "PBE0-D3(BJ) against ωB97M-V": {"on_each_member's_sign": {"agree": 3, "disagree": 0}, "on_each_pair's_order": {"agree": 3, "disagree": 0}, "mean_difference": -0.213, "mean_absolute_difference_as_percent_of_the_mean_size": 2.1, "mean_absolute_difference_in_changes_between_members_as_percent_of_their_mean_size": 3.0}, "r²SCAN-D4 against ωB97M-V": {"on_each_member's_sign": {"agree": 3, "disagree": 0}, "on_each_pair's_order": {"agree": 3, "disagree": 0}, "mean_difference": -0.207, "mean_absolute_difference_as_percent_of_the_mean_size": 2.0, "mean_absolute_difference_in_changes_between_members_as_percent_of_their_mean_size": 15.8}, "B2GP-PLYP-D3(BJ) against ωB97M-V": {"on_each_member's_sign": {"agree": 3, "disagree": 0}, "on_each_pair's_order": {"agree": 3, "disagree": 0}, "mean_difference": -0.133, "mean_absolute_difference_as_percent_of_the_mean_size": 1.3, "mean_absolute_difference_in_changes_between_members_as_percent_of_their_mean_size": 10.9}}}, {"quantity": "the threshold at 0 K of dissociative attachment, with the electron on what remains, in eV", "methods_and_checks": ["A threshold is the least energy that an electron has to bring for the parts at rest, with no barrier or resonance calculated, and a negative one means that the step gives out energy. Single points in PySCF, in a triple-zeta basis with diffuse functions (quadruple zeta for CCSD(T)), on ωB97X-D3(BJ) structures, with a shared spin–orbit shift and, unless the value is vertical, zero-point energy. A member may never have been made. Each ion has the lowest form that any start reached. Other isomers weren't searched for, and may lie lower. Thresholds of attachment aren't checked against measurements."], "members": [{"member": "e⁻ + ZnH(hmds) → Zn(hmds)⁻ + H", "ωB97M-V": 1.72, "PBE0-D3(BJ)": 1.64, "r²SCAN-D4": 1.74, "B2GP-PLYP-D3(BJ)": 1.65}, {"member": "e⁻ + SeH(hmds) → Se(hmds)⁻ + H", "ωB97M-V": 0.85, "PBE0-D3(BJ)": 0.89, "r²SCAN-D4": 0.87, "B2GP-PLYP-D3(BJ)": 0.81}, {"member": "e⁻ + TeH(hmds) → Te(hmds)⁻ + H", "ωB97M-V": 0.51, "PBE0-D3(BJ)": 0.55, "r²SCAN-D4": 0.54, "B2GP-PLYP-D3(BJ)": 0.49}], "agreement": {"margin": 0.05, "all methods": {"on_each_member's_sign": {"agree": 3, "disagree": 0}, "on_each_pair's_order": {"agree": 3, "disagree": 0}}, "PBE0-D3(BJ) against ωB97M-V": {"on_each_member's_sign": {"agree": 3, "disagree": 0}, "on_each_pair's_order": {"agree": 3, "disagree": 0}, "mean_difference": 0.0, "mean_absolute_difference_as_percent_of_the_mean_size": 5.2, "mean_absolute_difference_in_changes_between_members_as_percent_of_their_mean_size": 9.9}, "r²SCAN-D4 against ωB97M-V": {"on_each_member's_sign": {"agree": 3, "disagree": 0}, "on_each_pair's_order": {"agree": 3, "disagree": 0}, "mean_difference": 0.0233, "mean_absolute_difference_as_percent_of_the_mean_size": 2.3, "mean_absolute_difference_in_changes_between_members_as_percent_of_their_mean_size": 0.8}, "B2GP-PLYP-D3(BJ) against ωB97M-V": {"on_each_member's_sign": {"agree": 3, "disagree": 0}, "on_each_pair's_order": {"agree": 3, "disagree": 0}, "mean_difference": -0.0433, "mean_absolute_difference_as_percent_of_the_mean_size": 4.2, "mean_absolute_difference_in_changes_between_members_as_percent_of_their_mean_size": 4.1}}}]}